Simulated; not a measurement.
{"formula": "Mn2GeO4", "space_group": "Pbam", "property": "lattice thermal conductivity", "of": {"temperature_K": 300}, "method": {"name": "the phonons' Boltzmann equation with three-phonon, four-phonon and isotope scattering but none by spins, and wave-like tunnelling between branches, on forces from r²SCAN+U", "program": "The DFT code, phono3py 4.13 and FourPhonon 1.3, with our own scripts for the force constants", "known_error": "In our test of r²SCAN near 300 K on 44 crystals that are bonded in three dimensions, it lay typically 13% above single crystals' measured values and 50% above polycrystals', and one in ten was off by a factor of 2. None of those was a metal or a magnet, or held hydrogen."}, "notes": ["The conductivity is a mean over directions, for the perfect lattice as it is at 0 K, whether or not that survives to this temperature.", "The force constants were fitted to the forces in 50 randomly displaced supercells, with Born charges found by perturbation theory with PBEsol+U, on the crystal as relaxed in that, with a U of 3.9 eV on Mn.", "The forces are those of the antiferromagnetic state that was calculated, at 0 K. Heat that the spins carry is left out, and so is their scattering of phonons. That scattering would lower the lattice's part, above all where the spins are disordered. In our test at 300 K, MnF₂, MnO and MnTe, and NiO and Fe₂O₃ with a U, came out at 0.7 to 1.4 times their measured conductivities, but Cr₂O₃ at 3.4 times.", "The strongest bonds set the cubic forces' share, which says little of a loosely held atom.", "The carriers' medians are weighted by the heat that each mode carries, and that of the free path needn't be the product of the other two. These medians follow whichever modes still carry the heat, so more scattering can raise them.", "Branches are counted from the lowest at each wavevector.", "The phonons' mesh has 525 wavevectors, and a listed mode's share of the heat is that of all its equivalent wavevectors together. The modes nearest Γ also stand for the longer waves that the mesh misses, so their shares, and those of the lowest frequencies, depend on the mesh.", "Tunnelling between branches is in the conductivity, and is left out of the shares of the heat and of the medians.", "The grains' walls are taken to scatter every phonon. The values by axis within one grain have the bulk crystal's tunnelling.", "An element's sites are numbered in the order in which the structure lists them.", "The heat capacity and the diffusivity too are the vibrations' alone.", "Wavevectors q are in the reciprocal axes of the conventional cell.", "The remaining notes are on the crystal's structure and ground state.", "The measured crystal that matches it was made under high pressure, and may be only metastable at normal pressure.", "A real form can lie above another if it is made at high pressure or temperature. DFT can also misrank two forms, as r²SCAN puts rutile above anatase, and hcp Co above bcc.", "In our tests on oxides of divalent Mn or Ni, the gap in r²SCAN with a U was mostly too narrow, by up to 1.8 eV.", "r²SCAN+U can choose the wrong magnetic order, or give one to a crystal that really has none."], "caution": "The crystal's structure or ground state is in some doubt; see the notes after the results.", "structure": {"cell": {"a": 5.251, "b": 9.352, "c": 2.943}, "sites": [["Mn", "4g", 0.0609, 0.3235, 0], ["Ge", "2b", 0, 0, 0.5], ["O", "4g", 0.2302, 0.0431, 0], ["O", "4h", 0.1303, 0.8139, 0.5]], "relaxed_in": "r²SCAN+U (U = 1.7 eV on Mn)", "starting_structure": "a measured one from the Crystallography Open Database"}, "values": {"conductivity_W_per_m_K": 8.7, "conductivity_by_axis_W_per_m_K": {"a": 7.3, "b": 6.5, "c": 12}, "isotopically_pure_conductivity_W_per_m_K": 8.7, "conductivity_in_100_nm_grains_W_per_m_K": 6.4, "conductivity_by_axis_within_one_100_nm_grain_W_per_m_K": {"a": 5.3, "b": 4.7, "c": 9.2}, "frequency_below_which_heat_is_carried_in_100_nm_grains_cm-1": {"50%": 120, "90%": 302}, "percent_of_heat_by_the_lowest_three_branches_in_100_nm_grains": 47, "lattice_thermal_diffusivity_mm2_per_s": 2.8, "isochoric_heat_capacity_MJ_per_m3_K": 3.12, "heat_carriers": {"median_free_path_nm": 21, "median_speed_km_per_s": 3.5, "median_lifetime_ps": 5.2, "percent_of_heat_capacity_that_carries_half_the_heat": 1.3}, "frequency_below_which_heat_is_carried_cm-1": {"50%": 93, "90%": 257}, "percent_of_heat_by_frequency_cm-1": {"0 to 50": 17, "50 to 100": 37, "100 to 150": 18, "150 to 200": 12, "200 to 250": 6, "250 to 300": 3, "300 to 350": 3, "over 350": 5}, "percent_of_heat_by_branch": {"1": 16, "2": 20, "3": 23, "4": 5, "5": 5, "6": 3, "7 to 42": 27}, "modes_that_carry_the_most_heat": [{"branch": 3, "at": "q = (0, 0, 1/15)", "equivalent_wavevectors": 2, "frequency_cm-1": 57, "speed_km_per_s": 7.4, "lifetime_ps": 36, "percent_of_heat": 4.6}, {"branch": 3, "at": "q = (1/7, 0, 0)", "equivalent_wavevectors": 2, "frequency_cm-1": 70, "speed_km_per_s": 7.5, "lifetime_ps": 18, "percent_of_heat": 3.0}, {"branch": 2, "at": "q = (1/7, 0, 1/15)", "equivalent_wavevectors": 4, "frequency_cm-1": 53, "speed_km_per_s": 4.6, "lifetime_ps": 26, "percent_of_heat": 2.5}, {"branch": 3, "at": "q = (0, 1/5, 0)", "equivalent_wavevectors": 2, "frequency_cm-1": 46, "speed_km_per_s": 6.4, "lifetime_ps": 29, "percent_of_heat": 2.5}, {"branch": 2, "at": "q = (1/7, 1/5, 1/15)", "equivalent_wavevectors": 8, "frequency_cm-1": 60, "speed_km_per_s": 4.4, "lifetime_ps": 15, "percent_of_heat": 2.3}, {"branch": 2, "at": "q = (0, 1/5, 1/15)", "equivalent_wavevectors": 4, "frequency_cm-1": 39, "speed_km_per_s": 3.6, "lifetime_ps": 39, "percent_of_heat": 2.1}, {"branch": 3, "at": "q = (1/7, 1/5, 0)", "equivalent_wavevectors": 4, "frequency_cm-1": 85, "speed_km_per_s": 7.0, "lifetime_ps": 9.1, "percent_of_heat": 2.0}, {"branch": 3, "at": "q = (0, 1/5, 1/15)", "equivalent_wavevectors": 4, "frequency_cm-1": 74, "speed_km_per_s": 7.0, "lifetime_ps": 9.4, "percent_of_heat": 1.9}], "heat_capacity_weighted_anharmonic_linewidth_percent_of_frequency": 2.3, "cubic_forces_at_classical_thermal_displacements_percent_of_harmonic": 14, "four_phonon_percent_of_heat_carrying_phonons_scattering": 5, "tunnelling_percent_of_conductivity": 6}, "ground_state": {"method": "r²SCAN+U", "program": "dft", "energy_above_hull_meV_per_atom": 17, "magnetic_order": "antiferromagnetic"}, "notes_on_the_results": {"notes": ["The conductivity would be 5% higher without four-phonon scattering, and 2% lower in the relaxation-time approximation.", "Our own correction for the longest sound waves, which phono3py's mesh samples poorly, gives 13% of the conductivity.", "Tunnelling isn't calculated again for the mean values without four-phonon scattering, with one isotope of each element and in grains, but is held at 0.55 W/(m K).", "By the fitted force constants, the lowest optical mode at Γ is 117 cm⁻¹, moving the atoms mostly along c, with 68% of its kinetic energy on Ge and 24% on O (16% on O1); and the lowest mode of the waves that double the cell, at q = (0, 1/2, 0), is 67 cm⁻¹, moving the atoms mostly along a, with 47% of its kinetic energy on Mn, 28% on Ge and 26% on O (13% on O2 and 12% on O1).", "A separate calculation of its harmonic spectrum, by frozen waves, found no imaginary mode at its own wavevectors.", "The remaining notes are on the crystal's structure and ground state.", "The crystal lies 17 meV per atom above another structure of this formula, a measured one (COD 9000261) in space group Imma.", "In rougher runs, whose k-points may differ, another magnetic order has nearly the lowest one's energy, and a gap in r²SCAN+U that is about 0.7 eV wider."]}, "run_times": {"this_property": ["Drawing of randomly displaced supercells: 3 s on 4 vCPUs (AMD EPYC).", "r²SCAN+U single point, 54 runs (spin-polarised): from 35 s (84 atoms, 2×2×2 k-mesh) to 3.9 min (140 atoms, 6 k-points) on 16 vCPUs, summing to 74 min.", "PBEsol+U single point, 2 runs (28 atoms, spin-polarised): 22 s (144 k-points) and 26 s (36 k-points) on 4 vCPUs.", "PBEsol+U relaxation (28 atoms, 36 k-points, spin-polarised, 5 steps): 43 s on 4 vCPUs (Intel Xeon Platinum 8488C).", "PBEsol+U single point with band energies (28 atoms, 144 k-points, bands at 73 k-points, spin-polarised): 4 s on one H100 GPU.", "PBEsol+U single point with band energies (28 atoms, 144 k-points, bands at 11 k-points, spin-polarised): 28 s on 4 vCPUs (Intel Xeon 6975P-C).", "PBEsol+U DFPT permittivity and Born charges with their ground state (28 atoms, 72 k-points, 480-point k-mesh for the field's response in a reduced basis, spin-polarised): 6.4 min on 32 vCPUs (AMD EPYC).", "phono3py and FourPhonon, phonon Boltzmann transport with three-phonon scattering and randomly sampled four-phonon processes, after a fit of force constants to given forces (14 atoms, 525 three-phonon q-points): 3.0 min on 16 vCPUs (AMD EPYC).", "Together these used 24 vCPU-hours and 4 s of an H100."]}}